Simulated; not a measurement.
{"material": "amorphous SiO₂/largely crystalline HfO₂ with an oxide layer of 75% Ta and 25% Nb", "family": "dipole layers between amorphous silica and largely crystalline hafnia", "design": {"dopant": "Ta", "codopant": "Nb", "share": 25}, "added_cations_1e14_per_cm2": {"Nb": 1.81, "Ta": 5.44}, "method": "Learned potentials made this structure. NEP89 quenched the two films, and PET-MAD relaxed them, and then, with every mass set to 25 u, melted the middle of the stack at 5000 K, held it at 3200 K for 4.5 ps, cooled it to 1400 K in 9 ps and then to 100 K, and relaxed it. r²SCAN at 500 eV (PAW, Γ point, dipole correction) then relaxed it for up to 12 steps, towards 0.12 eV/Å. Atoms tagged 0 stayed where the potentials put them, and those tagged 2 moved as one body. The undoped stacks' and crystalline oxides' values were calculated beforehand in the DFT code, with the same PAW files. A threshold shift is the vacuum step of a blank, which is the same stack with a layer of HfO₂, less this stack's.", "check_against_measurements": "This method missed its check: for six elements, differences between mean shifts were 0.32 V off, where 0.25 was allowed and predicting no change gives 0.44. That supports a large change's direction, and not its size. The other quantities are unchecked. No measured shift was compared for Nb.", "limits": "There is no silicon channel, gate metal or fixed charge, and the layer was put at the interface by hand. The potentials have no explicit long-range electrostatics. PET-MAD's energies favour large dipoles more than r²SCAN's do, so it probably exaggerates differences between layers. The slab's free faces can set its gap. The melt's height is fixed by an assumed volume for each oxide, which the added thickness mostly repeats.", "note": "This is one small glass. Its step scatters from glass to glass by 0.6 to 1.2 V, depending on the layer, so only the mean of many is a prediction. A state's shares are as the DFT code divides it among the atoms, and another division would give other shares.", "zero_of_the_shifts": "The blank only adds HfO₂ to HfO₂, which should shift nothing, yet its vacuum step lies 0.26 ± 0.05 V from that of the stack with no layer, for an unknown cause. So the zero of these shifts is unsure by about that much, and those from the blank were mostly more negative than the measured ones. This layer's mean shift is negative from the blank and positive from the stack with no layer, so the calculation doesn't show which way it moves a threshold.", "threshold_shift_of_all_cells_V": {"mean": -0.196, "standard_error": 0.076, "cells": 127, "mean_from_the_stack_with_no_layer": 0.067}, "r2SCAN": {"vacuum_step_hafnia_less_silica_eV": -1.205, "slab_gap_eV": 3.793, "highest_filled_state_shares": {"Si": 0.0, "O": 0.95, "Hf": 0.04, "Ta": 0.0, "Nb": 0.0}, "lowest_empty_state_shares": {"Si": 0.0, "O": 0.31, "Hf": 0.03, "Ta": 0.09, "Nb": 0.57}, "threshold_shift_V": -0.036, "largest_force_left_eV_per_angstrom": 1.274, "dopants": {"Nb": {"effective_coordination_number": 5.02, "oxygen_bond_angstrom": 1.944, "share_of_its_oxygens_on_Si": 0.27, "share_of_its_oxygens_on_Hf": 0.45}, "Ta": {"effective_coordination_number": 4.75, "oxygen_bond_angstrom": 1.918, "share_of_its_oxygens_on_Si": 0.26, "share_of_its_oxygens_on_Hf": 0.48}}, "Si_O_Si_bridges": 43, "oxygens_on_one_Si": 10, "O_O_bonds": 0}, "structure_from_the_learned_potentials": {"cell_angstrom": [10.5, 10.5, 30.0], "elements": "Si Si O O O O Si Si O Si Si Si O O Si O O O O O Si Si Si O Si Si O O Si Si O Si O O O O O Si Si O O O O O O O O O O O Si O Si O O O Si O O O Si O O O O O O O O Si Si O O O O O Hf Hf Hf O O O Hf O O O O O Hf O Hf O Hf O O O O Hf O O Hf O Hf Hf Hf O O Hf Hf O Hf O O O O O Hf O O O O O Hf Hf Hf O Hf O Hf O O O O O O Hf O O O O O Hf O Hf Ta O O O O O Nb O Ta Ta O Ta O O O O O O O Ta O O O Nb O O Ta O", "tags": "1110111010001000001010101001111100010000111001100100101001011110011001011121111112121222212121211222122211121122221211122121211222111122222211211111111111111111111111111111", "positions_angstrom": [[1.279, 0.946, 11.75], [8.12, 1.039, 9.35], [2.072, 5.82, 9.718], [2.651, 1.291, 7.335], [0.342, 6.83, 13.572], [8.507, 9.339, 12.476], [4.497, 9.435, 12.538], [8.625, 1.405, 6.226], [7.04, 7.283, 12.671], [2.862, 2.906, 7.266], [1.826, 6.92, 8.618], [10.411, 3.842, 6.176], [10.5, 4.996, 16.007], [6.499, 3.457, 7.499], [7.624, 4.631, 7.543], [4.256, 3.054, 6.344], [7.015, 5.874, 6.719], [8.949, 10.359, 5.803], [5.953, 9.56, 11.831], [7.37, 8.236, 5.677], [9.315, 0.218, 12.194], [3.783, 0.12, 7.373], [2.686, 4.389, 10.078], [3.461, 9.398, 6.342], [7.272, 8.622, 11.785], [7.291, 8.768, 8.884], [8.755, 1.414, 7.869], [7.49, 5.46, 14.4], [3.812, 1.777, 13.429], [7.787, 3.935, 10.367], [4.275, 0.21, 13.526], [5.143, 4.108, 12.022], [2.096, 7.242, 5.472], [6.136, 8.044, 7.994], [7.091, 1.838, 5.74], [4.91, 5.176, 13.235], [9.135, 4.276, 7.089], [0.604, 6.722, 5.96], [6.324, 7.329, 6.53], [3.176, 3.6, 8.724], [0.071, 2.04, 11.718], [0.383, 10.288, 12.45], [7.473, 2.405, 9.929], [7.843, 4.937, 9.107], [9.776, 2.42, 5.594], [7.528, 8.06, 10.296], [1.688, 8.37, 9.412], [1.421, 3.504, 6.759], [3.222, 7.095, 7.795], [9.279, 4.132, 10.933], [3.409, 7.758, 6.317], [8.639, 8.682, 7.924], [7.057, 4.588, 15.748], [4.869, 7.239, 5.808], [3.378, 9.255, 11.378], [10.0, 7.893, 5.695], [8.78, 8.806, 6.276], [1.771, 0.426, 10.296], [7.026, 10.352, 9.131], [7.462, 5.56, 17.013], [0.058, 3.654, 11.77], [6.64, 4.316, 11.447], [1.502, 3.882, 11.059], [5.224, 0.85, 7.148], [3.758, 9.966, 8.834], [10.265, 4.238, 13.249], [4.053, 4.481, 10.909], [0.204, 5.249, 5.339], [0.657, 6.54, 7.577], [2.642, 9.582, 9.956], [5.748, 2.313, 6.627], [9.025, 0.467, 10.578], [9.155, 5.834, 20.381], [6.206, 9.361, 20.987], [7.99, 2.406, 24.656], [1.123, 4.347, 18.895], [7.601, 2.271, 19.318], [5.024, 4.069, 20.504], [5.0, 7.544, 20.485], [9.087, 2.674, 20.687], [6.03, 7.332, 15.651], [2.74, 5.911, 24.649], [2.7, 5.901, 18.747], [10.431, 2.409, 24.598], [6.353, 5.82, 20.972], [7.992, 5.905, 24.651], [2.733, 9.41, 24.653], [10.385, 7.662, 22.642], [9.136, 7.658, 24.228], [8.289, 0.531, 20.181], [6.549, 9.406, 23.128], [3.787, 2.401, 20.754], [9.137, 0.655, 24.23], [1.103, 5.922, 21.02], [7.662, 4.153, 22.839], [3.013, 5.318, 16.822], [0.395, 1.6, 18.678], [3.883, 0.658, 24.228], [5.135, 0.656, 22.644], [7.664, 0.654, 22.842], [2.383, 2.455, 19.254], [5.136, 7.656, 22.641], [3.883, 7.659, 24.225], [3.886, 4.158, 24.23], [10.223, 0.732, 20.524], [1.491, 7.66, 18.875], [9.164, 3.835, 18.421], [1.3, 5.911, 23.122], [7.655, 9.281, 19.373], [6.03, 0.57, 19.063], [6.55, 5.905, 23.127], [7.663, 7.658, 22.84], [5.135, 4.157, 22.645], [10.387, 0.658, 22.643], [1.126, 2.412, 20.94], [10.432, 5.91, 24.595], [7.582, 5.812, 19.194], [7.723, 1.462, 17.412], [2.02, 2.834, 17.113], [2.413, 7.662, 22.834], [2.414, 0.661, 22.837], [4.739, 2.138, 17.206], [6.548, 2.404, 23.128], [5.818, 0.467, 17.02], [1.297, 9.411, 23.123], [7.97, 3.287, 15.514], [4.744, 0.56, 20.589], [10.427, 9.411, 24.598], [1.3, 2.41, 23.125], [2.738, 2.41, 24.654], [3.954, 7.485, 18.55], [3.037, 0.583, 19.139], [6.272, 2.346, 20.983], [0.865, 9.518, 20.955], [5.174, 9.406, 24.596], [9.136, 4.155, 24.226], [5.18, 2.406, 24.602], [5.182, 5.91, 24.601], [7.985, 9.407, 24.661], [2.414, 4.16, 22.839], [9.729, 9.811, 18.633], [10.314, 4.239, 20.529], [10.386, 4.156, 22.64], [0.063, 7.666, 20.462], [2.954, 9.176, 18.464], [2.441, 1.648, 12.589], [8.745, 1.22, 13.388], [4.562, 8.058, 13.415], [4.928, 2.602, 12.575], [8.98, 7.415, 15.326], [8.301, 1.392, 15.244], [3.522, 2.63, 14.778], [9.759, 5.767, 14.359], [0.141, 3.606, 17.237], [1.582, 9.841, 17.155], [3.793, 3.574, 16.457], [8.8, 8.451, 20.662], [3.836, 5.827, 20.485], [6.452, 7.508, 19.095], [9.324, 10.299, 15.792], [7.185, 9.318, 17.242], [3.744, 9.195, 20.356], [10.164, 2.056, 16.251], [10.475, 0.233, 17.236], [4.256, 9.682, 17.24], [6.594, 0.748, 15.145], [3.751, 3.965, 18.776], [7.744, 7.605, 16.627], [8.746, 7.342, 18.201], [5.468, 4.376, 15.816], [5.794, 6.699, 13.908], [6.525, 4.05, 19.091]]}, "structure_after_r2SCAN": {"cell_angstrom": [10.5, 10.5, 30.0], "elements": "Si Si O O O O Si Si O Si Si Si O O Si O O O O O Si Si Si O Si Si O O Si Si O Si O O O O O Si Si O O O O O O O O O O O Si O Si O O O Si O O O Si O O O O O O O O Si Si O O O O O Hf Hf Hf O O O Hf O O O O O Hf O Hf O Hf O O O O Hf O O Hf O Hf Hf Hf O O Hf Hf O Hf O O O O O Hf O O O O O Hf Hf Hf O Hf O Hf O O O O O O Hf O O O O O Hf O Hf Ta O O O O O Nb O Ta Ta O Ta O O O O O O O Ta O O O Nb O O Ta O", "tags": "1110111010001000001010101001111100010000111001100100101001011110011001011121111112121222212121211222122211121122221211122121211222111122222211211111111111111111111111111111", "positions_angstrom": [[1.296, 0.841, 11.77], [8.175, 0.984, 9.358], [2.056, 5.805, 9.715], [2.651, 1.291, 7.335], [1.775, 6.308, 14.503], [8.7, 8.879, 12.318], [4.642, 9.074, 12.491], [8.625, 1.405, 6.226], [7.167, 6.857, 12.575], [2.862, 2.906, 7.266], [1.826, 6.92, 8.618], [10.411, 3.842, 6.176], [10.963, 4.184, 16.127], [6.499, 3.457, 7.499], [7.624, 4.631, 7.543], [4.256, 3.054, 6.344], [7.015, 5.874, 6.719], [8.949, 10.359, 5.803], [6.109, 9.2, 11.808], [7.37, 8.236, 5.677], [9.367, -0.171, 12.095], [3.783, 0.12, 7.373], [2.739, 4.398, 10.048], [3.461, 9.398, 6.342], [7.382, 8.218, 11.728], [7.291, 8.768, 8.884], [8.755, 1.414, 7.869], [7.338, 4.812, 14.303], [3.92, 1.473, 13.3], [7.833, 3.912, 10.371], [4.424, -0.063, 13.348], [5.123, 3.947, 11.963], [2.096, 7.242, 5.472], [6.136, 8.044, 7.994], [7.091, 1.838, 5.74], [4.844, 4.872, 13.281], [9.135, 4.276, 7.089], [0.604, 6.722, 5.96], [6.324, 7.329, 6.53], [3.176, 3.6, 8.724], [0.126, 1.967, 11.729], [0.462, 10.078, 12.324], [7.6, 2.363, 9.951], [7.843, 4.937, 9.107], [9.776, 2.42, 5.594], [7.581, 7.864, 10.172], [1.684, 8.356, 9.413], [1.421, 3.504, 6.759], [3.222, 7.095, 7.795], [9.305, 4.108, 11.014], [3.409, 7.758, 6.317], [8.639, 8.682, 7.924], [7.295, 3.861, 15.584], [4.869, 7.239, 5.808], [3.52, 8.966, 11.31], [10.0, 7.893, 5.695], [8.78, 8.806, 6.276], [1.92, 0.361, 10.357], [7.026, 10.352, 9.131], [7.852, 4.767, 16.85], [0.174, 3.568, 11.692], [6.62, 4.206, 11.408], [1.586, 3.733, 10.931], [5.224, 0.85, 7.148], [3.758, 9.966, 8.834], [10.734, 4.274, 13.153], [4.101, 4.535, 10.868], [0.204, 5.249, 5.339], [0.657, 6.54, 7.577], [2.718, 9.492, 9.981], [5.748, 2.313, 6.627], [9.087, 0.283, 10.526], [9.668, 4.903, 20.23], [6.689, 8.371, 20.888], [8.524, 1.394, 24.561], [1.558, 3.283, 18.92], [8.055, 1.334, 19.247], [5.517, 3.074, 20.424], [5.49, 6.539, 20.404], [9.562, 1.652, 20.655], [6.297, 6.807, 15.655], [3.274, 4.898, 24.555], [3.037, 4.926, 18.942], [10.965, 1.397, 24.504], [6.897, 4.838, 20.864], [8.526, 4.892, 24.556], [3.267, 8.398, 24.559], [10.919, 6.649, 22.547], [9.67, 6.646, 24.134], [8.769, -0.424, 19.992], [7.083, 8.394, 23.034], [4.302, 1.378, 20.635], [9.671, -0.357, 24.136], [1.654, 4.921, 20.875], [8.196, 3.14, 22.744], [3.196, 4.396, 16.942], [0.82, 0.602, 18.606], [4.417, -0.355, 24.134], [5.669, -0.356, 22.549], [8.198, -0.359, 22.748], [2.85, 1.424, 19.172], [5.67, 6.643, 22.547], [4.417, 6.646, 24.131], [4.42, 3.146, 24.136], [10.684, -0.261, 20.446], [1.861, 6.69, 18.814], [9.571, 2.918, 18.425], [1.834, 4.898, 23.028], [8.098, 8.312, 19.242], [6.451, -0.377, 18.984], [7.084, 4.892, 23.033], [8.197, 6.645, 22.746], [5.669, 3.144, 22.551], [10.921, -0.355, 22.548], [1.61, 1.385, 20.864], [10.966, 4.898, 24.501], [8.058, 4.856, 19.046], [7.998, 0.669, 17.276], [2.371, 1.839, 17.083], [2.947, 6.649, 22.74], [2.948, -0.352, 22.742], [4.902, 1.118, 17.152], [7.082, 1.391, 23.034], [6.11, -0.418, 16.953], [1.831, 8.398, 23.029], [8.205, 2.567, 15.334], [5.19, -0.492, 20.518], [10.961, 8.398, 24.503], [1.834, 1.397, 23.031], [3.272, 1.398, 24.56], [4.328, 6.436, 18.581], [3.424, -0.474, 19.133], [6.8, 1.402, 20.906], [1.359, 8.531, 20.844], [5.708, 8.394, 24.502], [9.67, 3.142, 24.131], [5.714, 1.394, 24.508], [5.716, 4.898, 24.507], [8.519, 8.394, 24.567], [2.948, 3.147, 22.744], [10.087, 8.859, 18.346], [10.735, 3.232, 20.475], [10.92, 3.143, 22.546], [0.51, 6.681, 20.405], [3.352, 8.159, 18.413], [2.417, 1.416, 12.737], [8.838, 0.741, 13.333], [4.759, 7.745, 13.423], [4.841, 2.39, 12.312], [9.424, 6.68, 15.126], [8.542, 0.637, 15.247], [3.801, 2.18, 14.731], [10.827, 5.404, 14.635], [0.578, 2.691, 17.236], [2.003, 8.872, 17.076], [4.118, 2.781, 16.522], [9.301, 7.567, 20.543], [4.346, 4.817, 20.542], [6.892, 6.537, 18.972], [9.701, 9.561, 15.6], [7.626, 8.463, 17.161], [4.218, 8.17, 20.307], [10.47, 1.248, 16.217], [10.91, -0.682, 17.064], [4.684, 8.645, 17.232], [6.887, -0.157, 15.093], [4.175, 3.026, 18.75], [8.105, 6.78, 16.476], [9.133, 6.475, 18.038], [5.788, 3.524, 16.039], [5.977, 6.278, 13.886], [6.964, 3.104, 18.972]]}, "run_times": ["melt and quench of 2 cells with the learned potential PET-MAD, 64 runs (172 atoms): 3,466 to 6,627 s each on 4 vCPUs (AMD EPYC, Intel Xeon).", "r²SCAN relaxation, 128 runs (172 atoms): 137 to 808 s each on 16 vCPUs (AMD EPYC, Intel Xeon).", "HSE06 single point, 4 runs (172 atoms): 474 to 618 s each on 16 vCPUs (AMD EPYC)."]}